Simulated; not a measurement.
{"formula": "Ba2Au6ZnBi", "space_group": "C2/m", "property": "electric field gradients and quadrupole couplings", "method": {"name": "r²SCAN", "program": "dft", "known_error": "These runs use's own PAW data, which differ from the ground state's."}, "notes": ["Spin–orbit coupling is left out, which can move the gradients at and beside Au and Bi. In our tests it moved some heavy elements' by next to nothing, and Bi's in Bi₂Se₃ by over half."], "caution": "Some of these results are doubtful; see the notes after them.", "values": {"sites": {"Ba": {"Vzz_1e21_V_per_m2": -2.6, "asymmetry": 0.69, "isotope": "137Ba", "quadrupole_coupling_size_MHz": 14.8, "highest_NQR_line_MHz": 7.97}, "Au1": {"Vzz_1e21_V_per_m2": -19.9, "asymmetry": 0.03, "isotope": "197Au", "quadrupole_coupling_size_MHz": 264, "highest_NQR_line_MHz": 132}, "Au2": {"Vzz_1e21_V_per_m2": -21.6, "asymmetry": 0.01, "isotope": "197Au", "quadrupole_coupling_size_MHz": 286, "highest_NQR_line_MHz": 143}, "Zn": {"Vzz_1e21_V_per_m2": -6.93, "asymmetry": 0.76, "isotope": "67Zn", "quadrupole_coupling_size_MHz": 20.4, "highest_NQR_line_MHz": 5.63}, "Bi": {"Vzz_1e21_V_per_m2": 68.3, "asymmetry": 0.92, "Vzz_axis": "at 39° to its shortest bond (to Au)", "isotope": "209Bi", "quadrupole_coupling_size_MHz": 697, "highest_NQR_line_MHz": 108}}}, "structure": {"cell": {"a": 13.564, "b": 5.59, "c": 9.54, "beta": 133.45}, "sites": [["Ba", "4i", 0.2433, 0, 0.7038], ["Au", "4i", 0.2444, 0, 0.087], ["Au", "8j", 0.0062, 0.2523, 0.7819], ["Zn", "2a", 0, 0, 0], ["Bi", "2d", 0, 0.5, 0.5]], "relaxed_in": "r²SCAN", "starting_structure": "a calculated one from the Alexandria database"}, "ground_state": {"method": "r²SCAN", "program": "dft", "energy_above_hull_meV_per_atom": 121, "magnetic_order": "none"}, "notes_on_the_results": {"notes": ["The gradients are for atoms at rest. Vzz is the tensor's principal value of largest size. A coupling is the size of eQVzz/h, for the isotope's tabulated quadrupole moment Q (Stone, IAEA, INDC(NDS)-0833, 2021, and for Bi arXiv:2503.19488). A site's number counts its element's sites in the structure's order.", "By Löwdin's projections in the DFT code, Bi's p orbital along the axis of Vzz holds 1.07 electrons, and the two across it 1.30 each on average. These counts move charge from anions to cations, so they compare only between sites with like neighbours, and to about 0.03 electron. In our tests such counts followed large changes of a gradient, but not always those of about 10%.", "The gradient at Au1 and Au2 is less sure than the known error says. Those of linear gold(I) were 11 to 38% too small, and those of square-planar gold(III) up to 1.9 mm/s off, most of all where the measured one is near zero.", "At Ba, Au1, Au2 and Zn, a coarser mesh of k-points may change the gradient by up to a quarter, or by 0.04 × 10²¹ V/m² where it is small.", "Where the asymmetry is near 1, Vzz's sign and axis say little."]}, "run_times": {"this_property": ["r²SCAN single point with electric field gradients (10 atoms, 1,440 k-points): 2.0 min on 16 vCPUs (Intel Xeon).", "r²SCAN single point with electric field gradients on a coarser k-mesh as a check (10 atoms, 768 k-points): 72 s on 16 vCPUs (Intel Xeon).", "r²SCAN single point (10 atoms, 360 k-points): 26 s on 16 vCPUs (Intel Xeon).", "Together these used 58 vCPU-minutes."]}}